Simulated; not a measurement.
{"material": "amorphous B₃₇Si₃₂Ca₃₁ oxide", "nominal_atomic_percent": {"B": 14.77, "Ca": 12.38, "O": 60.08, "Si": 12.77}, "how_its_cells_were_made": "The learned potential PET-MAD-S 1.6 cooled 6 melts of about 102 atoms (starting temperature 3300 to 4200 K) at 90 to 120 K/ps, with its pressure corrected to DFT's, to 45% of their starting temperature, and then to 300 K in a few ps. VASP, in r²SCAN+rVV10 without spin, then relaxed each glass's atoms and volume at 0 K. Springs kept the hot anions from pairing. So fast a quench leaves more disorder than a real glass has, and the composition may really crystallise or unmix.", "cell": "Number 1 of 6. One cell's values scatter about the glass's.", "atoms_in_the_cell": {"B": 14, "Ca": 12, "O": 59, "Si": 13}, "structure": {"method": "A learned potential's quench, last relaxed in r²SCAN+rVV10 by our DFT code.", "cubic_cell_side_angstrom": 10.785, "positions_angstrom": {"B": [[6.27, 5.56, 2.44], [9.82, 5.63, 4.92], [0.99, 9.16, 7.75], [3.17, 7.56, 10.55], [8.51, 0.09, 7.42], [7.69, 10.56, 0.87], [4.8, 0.5, 5.13], [10.11, 9.5, 1.2], [10.12, 8.51, 9.55], [8.93, 2.06, 3.38], [3.42, 7.33, 4.06], [2.46, 5.24, 9.89], [0.97, 0.14, 2.74], [3.63, 6.39, 6.37]], "Ca": [[10.0, 8.9, 4.7], [5.25, 6.11, 8.59], [1.11, 7.27, 1.71], [1.5, 5.42, 4.16], [2.01, 10.42, 10.58], [7.52, 3.26, 0.59], [4.34, 9.33, 8.25], [4.96, 4.15, 5.55], [5.98, 8.35, 5.53], [8.53, 6.56, 1.44], [4.97, 8.59, 1.54], [2.57, 9.53, 5.2]], "O": [[4.39, 3.36, 1.41], [6.25, 5.89, 6.27], [10.76, 8.4, 8.38], [2.67, 2.27, 10.41], [9.46, 2.02, 4.64], [0.77, 3.28, 1.09], [5.19, 5.01, 3.24], [8.2, 9.6, 7.22], [5.8, 0.61, 8.35], [8.46, 7.2, 6.92], [3.74, 4.65, 9.99], [6.37, 3.12, 7.57], [5.55, 0.27, 3.88], [9.53, 0.42, 8.26], [7.8, 1.07, 6.76], [6.38, 8.11, 8.22], [1.28, 2.44, 4.98], [2.76, 8.44, 0.73], [8.75, 8.16, 9.53], [4.76, 10.19, 6.02], [0.8, 9.34, 6.44], [0.44, 10.51, 1.53], [8.99, 10.35, 0.74], [10.49, 4.41, 5.19], [0.77, 10.37, 3.92], [10.55, 6.72, 4.85], [9.34, 4.56, 0.38], [9.89, 8.46, 2.11], [10.73, 8.91, 10.7], [2.06, 9.65, 8.48], [0.27, 1.99, 9.57], [4.47, 8.13, 3.82], [9.39, 2.88, 2.39], [2.73, 5.39, 2.15], [2.15, 7.63, 3.71], [4.49, 10.55, 10.44], [3.29, 3.34, 3.77], [6.86, 10.04, 1.86], [7.72, 9.55, 4.37], [4.4, 7.61, 10.04], [7.9, 1.23, 3.06], [3.52, 6.18, 4.95], [7.27, 4.72, 2.17], [1.4, 4.43, 9.58], [10.61, 5.38, 2.47], [8.57, 2.75, 9.02], [5.35, 1.74, 5.81], [8.42, 4.66, 7.3], [10.45, 2.57, 7.06], [7.07, 0.65, 10.74], [3.67, 5.25, 7.09], [5.3, 2.38, 10.11], [6.28, 6.83, 1.99], [8.44, 5.59, 4.85], [3.85, 7.65, 6.79], [1.88, 1.25, 2.63], [6.88, 4.74, 9.56], [2.24, 6.54, 10.18], [3.39, 0.87, 4.75]], "Si": [[9.89, 1.98, 8.45], [10.23, 4.09, 1.61], [7.04, 10.64, 3.44], [4.02, 3.17, 10.65], [2.46, 1.91, 3.99], [5.62, 0.77, 9.98], [7.56, 3.89, 8.42], [3.85, 4.37, 2.57], [1.2, 3.03, 10.37], [7.83, 5.83, 6.33], [10.58, 2.83, 5.48], [6.29, 1.56, 7.1], [7.95, 8.23, 8.08]]}}, "density": {"method": "The volume that VASP's r²SCAN+rVV10 gave after the learned potential's quench.", "known_error": "It was 4% from the measured density (root mean square) in 45 oxide glasses and dense films.", "g_per_cm3": 2.57}, "thermal_conductivity": {"method": "Calculated by the harmonic theory of Allen and Feldman, in r²SCAN+rVV10 without spin, by our plane-wave PAW DFT code. That relaxed the cell's atoms again at its volume, to 0.003 eV/Å, and found its force constants by perturbation theory, at 500 eV and Γ. They were interpolated to 4×4×4 wavevectors, with the long-ranged forces of the Born charges. A mode's diffusivity sums its couplings to the others by the heat flux, and we gave that sum's delta function a Gaussian's standard deviation of 1.4 meV, which is four spacings of the lower half of the modes. The modes have Bose–Einstein statistics, and the structure is frozen at every temperature. Anharmonicity, the long free paths of sound waves, any electrons' heat and a film's interfaces are left out.", "known_error": "It usually reads low, and it failed its check on films. For about 55 bulk oxide glasses at room temperature, it gave a median 0.8 of the measured value, and 0.65 to 1.1 for eight in ten. About a quarter of those were measured as diffusivities, which we multiplied by our own heat capacities. For 19 oxide and nitride films the median was 0.8 too, but that range was 0.5 to 1.6, and it predicted the changes between one laboratory's films no better than assuming none. In–Zn and In–Ga–Zn oxides read 0.45 to 0.75, and no oxide of Hf or Zr could be checked. Other temperatures are nearly unchecked, and the cold values can be much lower still, as Si₃N₄'s was at 100 K.", "cautions": ["Some of these results are doubtful; see the notes after them."], "at_300_k_w_per_m_k": 0.808, "along_x_y_and_z_at_300_k_w_per_m_k": [0.978, 0.714, 0.731], "by_temperature_w_per_m_k": {"100 K": 0.463, "150 K": 0.609, "200 K": 0.701, "250 K": 0.763, "300 K": 0.808, "400 K": 0.869, "500 K": 0.907, "600 K": 0.933}, "notes_on_the_results": {"cautions": ["In this cell, some interpolated modes away from Γ are imaginary, and are left out."]}}, "dielectric_response": {"method": "Perturbation theory in r²SCAN+rVV10 by our DFT code, on a shifted 2×2×2 mesh, with the ions' part from the harmonic modes at Γ. One soft mode can dominate that part in a cell.", "known_error": "These weren't themselves checked against measurements. In 356 oxide cells both constants were a median 2% above those of a method in VASP, whose static constant erred by about 25% against measured oxides. That one was 1.6 to 1.8 times too high for five of nine films with much La or Zr, and only 0.4 to 0.6 of the four highest measured constants, those of Nb₂O₅, SrTa₂O₆, LaLuO₃ and a bismuth borate.", "electronic_dielectric_constant": 2.54, "static_dielectric_constant": 6.86, "mean_born_charges_e": {"B": 2.19, "Ca": 2.34, "O": -1.7, "Si": 3.2}}, "run_times": ["r²SCAN+rVV10 relaxation, perturbation theory with a field and Allen–Feldman sums in our DFT code (98 atoms): 415 s on 16 vCPUs (AMD EPYC)."]}